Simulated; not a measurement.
{"formula": "SrGeAs2", "space_group": "C2/c", "property": "electric field gradients and quadrupole couplings", "method": {"name": "r²SCAN+rVV10", "program": "dft", "known_error": "In our tests on 74 crystals, 83 quadrupole couplings of various elements lay typically 10% from the measured ones, and within 25% four times in five, though small ones can be far off."}, "notes": ["The gradients are for atoms at rest. Vzz is the tensor's principal value of largest size. A coupling is the size of eQVzz/h, for the isotope's tabulated quadrupole moment Q (Stone, IAEA, INDC(NDS)-0833, 2021). A site's number counts its element's sites in the structure's order."], "caution": "Some of these results are doubtful; see the notes after them.", "values": {"sites": {"Sr1": {"Vzz_1e21_V_per_m2": 1.24, "asymmetry": 0.69, "isotope": "87Sr", "quadrupole_coupling_size_MHz": 9.15, "highest_NQR_line_MHz": 1.47}, "Sr2": {"Vzz_1e21_V_per_m2": 1.92, "asymmetry": 0.75, "isotope": "87Sr", "quadrupole_coupling_size_MHz": 14.2, "highest_NQR_line_MHz": 2.25}, "Ge1": {"Vzz_1e21_V_per_m2": 1.54, "asymmetry": 0.62, "isotope": "73Ge", "quadrupole_coupling_size_MHz": 7.29, "highest_NQR_line_MHz": 1.18}, "Ge2": {"Vzz_1e21_V_per_m2": -1.45, "asymmetry": 0.82, "isotope": "73Ge", "quadrupole_coupling_size_MHz": 6.86, "highest_NQR_line_MHz": 1.08}, "As1": {"Vzz_1e21_V_per_m2": -25.1, "asymmetry": 0.36, "Vzz_axis": "at 84° to its shortest bond (to Ge)", "isotope": "75As", "quadrupole_coupling_size_MHz": 189, "highest_NQR_line_MHz": 96.3}, "As2": {"Vzz_1e21_V_per_m2": -19.2, "asymmetry": 0.48, "Vzz_axis": "at 90° to its shortest bond (to Ge)", "isotope": "75As", "quadrupole_coupling_size_MHz": 144, "highest_NQR_line_MHz": 74.7}, "As3": {"Vzz_1e21_V_per_m2": -25.3, "asymmetry": 0.33, "Vzz_axis": "at 85° to its shortest bond (to Ge)", "isotope": "75As", "quadrupole_coupling_size_MHz": 190, "highest_NQR_line_MHz": 96.7}, "As4": {"Vzz_1e21_V_per_m2": -21.1, "asymmetry": 0.62, "Vzz_axis": "at 84° to its shortest bond (to Ge)", "isotope": "75As", "quadrupole_coupling_size_MHz": 158, "highest_NQR_line_MHz": 84.1}, "As5": {"Vzz_1e21_V_per_m2": -22.3, "asymmetry": 0.56, "Vzz_axis": "at 86° to its shortest bond (to Ge)", "isotope": "75As", "quadrupole_coupling_size_MHz": 168, "highest_NQR_line_MHz": 88.2}}}, "structure": {"cell": {"a": 10.929, "b": 10.863, "c": 14.434, "beta": 100.27}, "sites": [["Sr", "8f", 0.0176, 0.1708, 0.3935], ["Sr", "8f", 0.2079, 0.4514, 0.1232], ["Ge", "8f", 0.1027, 0.1881, 0.655], ["Ge", "8f", 0.1433, 0.4386, 0.8392], ["As", "4e", 0, 0.4102, 0.25], ["As", "4e", 0, 0.9449, 0.25], ["As", "8f", 0.0188, 0.3437, 0.9438], ["As", "8f", 0.1862, 0.0384, 0.5563], ["As", "8f", 0.2355, 0.1947, 0.2472]], "relaxed_in": "r²SCAN+rVV10", "starting_structure": "a calculated one from the Alexandria database"}, "ground_state": {"method": "r²SCAN+rVV10", "program": "dft", "energy_above_hull_meV_per_atom": 52, "magnetic_order": "none"}, "notes_on_the_results": {"notes": ["By Löwdin's projections, As1's p orbital along the axis of Vzz holds 1.51 electrons, and the two across it 1.10 each on average; As3's p orbital along the axis of Vzz holds 1.55 electrons, and the two across it 1.10 each on average; As5's p orbital along the axis of Vzz holds 1.52 electrons, and the two across it 1.11 each on average. These counts move charge from anions to cations, so they compare only between sites with like neighbours, and to about 0.03 electron. In our tests such counts followed large changes of a gradient, but not always those of about 10%.", "Where the asymmetry is near 1, Vzz's sign and axis say little.", "The remaining notes are on the crystal's structure and ground state.", "At its size, the gap in r²SCAN+rVV10 is typically 20 to 40% too narrow, by our tests, and can be under half the real one."]}, "run_times": {"this_property": ["r²SCAN+rVV10 single point with electric field gradients (32 atoms, 48 k-points): 44 s on 16 vCPUs (Intel Xeon).", "r²SCAN+rVV10 single point (32 atoms, 48 k-points): 64 s on 16 vCPUs (Intel Xeon).", "Together these used 29 vCPU-minutes."]}}